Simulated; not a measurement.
{"formula": "CaCrGe3", "space_group": "P6_3/mmc", "property": "plasma frequency and Fermi velocity", "method": {"name": "r²SCAN", "program": "The DFT code and BoltzTraP2 26.3.1", "known_error": "In our tests on 28 metals, its plasma frequencies missed the measured ones by 13% in the median and were mostly too high, most of all in the magnets Fe and FeSn, at 1.7 and 2.6 times the measured."}, "notes": ["BoltzTraP2 interpolated the bands from 983 irreducible k-points. The sums over the Fermi surface are at 300 K, without spin–orbit coupling. The plasma frequency is Drude's, unscreened. All electrons are taken to have one mean free path λ, which isn't calculated. Correlations that make electrons heavier are left out.", "These are the figures of the magnetic order that is given, and can change much with that order.", "The remaining notes are on the crystal's structure and ground state.", "r²SCAN puts the magnetic metals Cr, Fe and Co too low in energy beside many of their compounds, so one that has been made can seem unstable, most of all where that element is among its competing phases.", "r²SCAN can give a metal moments that are too large, or that the real one lacks, and can choose the wrong order."], "caution": "Some of these results are doubtful; see the notes after them.", "structure": {"cell": {"a": 6.145, "c": 5.761}, "sites": [["Ca", "2c", "1/3", "2/3", 0.25], ["Cr", "2a", 0, 0, 0], ["Ge", "6h", 0.8034, 0.6068, 0.25]], "relaxed_in": "r²SCAN", "starting_structure": "a calculated one from the Alexandria database"}, "values": {"plasma_frequency_eV": 0.91, "rms_fermi_velocity_1e5_m_per_s": 2.81, "resistivity_times_mean_free_path_1e-16_ohm_m2": 202, "lowest_plasma_frequency_eV": 0.57, "highest_plasma_frequency_eV": 1.03, "resistivity_times_mean_free_path_along_best_axis_1e-16_ohm_m2": 161, "resistivity_times_mean_free_path_along_worst_axis_1e-16_ohm_m2": 418}, "ground_state": {"method": "r²SCAN", "program": "dft", "energy_above_hull_meV_per_atom": 10, "magnetic_order": "antiferromagnetic"}, "notes_on_the_results": {"notes": ["The plasma frequency is 1.03 eV in the ab plane and 0.57 along c, with a root mean square of 0.91. On their own k-mesh, these sums have 0.075 states per eV and atom at the Fermi level.", "The resistivity times λ is 161 × 10⁻¹⁶ Ω m² in the ab plane and 418 along c, with a harmonic mean of 202.", "In this method it has few carriers, whose number rests on a slight overlap of the bands, so these figures are only rough."]}, "run_times": {"this_property": ["r²SCAN single point with band energies, 7 runs (10 atoms, 576 k-points, spin-polarised): from 20 s (bands at 65 k-points) to 45 s (bands at 983 k-points) on 16 vCPUs (AMD EPYC), summing to 3.2 min.", "BoltzTraP2, band interpolation and Boltzmann transport, 4 runs (10 atoms, 6 bands): from 3 s (162 irreducible k-points) to 7 s (983 irreducible k-points) on 4 vCPUs (AMD EPYC), summing to 18 s.", "Together these used 52 vCPU-minutes."]}}